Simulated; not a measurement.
{"material": "amorphous Ta₆₉Al₃₁ oxide", "family": "amorphous high-κ oxides", "design": {"base": "Ta", "second": "Al", "second_percent": 31, "third": null, "third_percent": 0, "fourth": null, "fourth_percent": 0, "nitrogen": 0}, "nominal_atomic_percent": {"Al": 9.72, "O": 68.65, "Ta": 21.63}, "method": "One cell of this glass, which learned potentials quenched from the melt and DFT then relaxed. One cell's values scatter about the glass's. Springs kept the hot anions from pairing. So fast a quench leaves more disorder than a real glass has, and the composition may really crystallise or unmix. VASP then calculated the cells in r²SCAN+rVV10 at one k-point, without spin. A cell counts as relaxed if no force is over 0.15 eV/Å. A learned potential proposes how the ions follow a strain or a field, and directions in which it slides are pinned. That can leave one cell's modulus a fifth too high. The moduli are Voigt's averages, an upper bound. Neighbours are counted within 1.32 times the cation's usual distance to its three nearest anions, and their means are over the cations. The mean bond length averages each kind of bond's median. The formation energy is from the elements' crystals and molecules, whose runs had their own cutoff and k-meshes, with no correction. The electrons' responses are plain r²SCAN's. The spectrum is of independent electrons on a finer mesh, with the empty bands raised by HSE06's shift. Tauc's line is fitted where α is 30,000 to 200,000 per cm, and no gap is given where it ends well below the cells' lowest transitions. The index is at 633 nm, from ε∞ in a finite field, with that spectrum's dispersion.", "check_against_measurements": {"summary": "Against measurements on dense films and bulk glasses of oxides and oxynitrides, this method's mean error, and its root-mean-square error in a change, were: density 1% low and 5% (45 cases); Young's modulus 18% low and 21% (29 cases); index 1% high and 3% (34 cases); dielectric constant κ 3% low and 37% (76 cases); Tauc gap 13% low and 23% (31 cases, and 1 with no value). Over amorphous materials of all sorts, they were 1% high and 2% for 50 bond lengths, and 1% high and 13% for 53 coordination numbers. No formation energy or thermal conductivity was compared.", "properties": {"density": {"bar": "met", "least_change_taken_as_resolved": "12%"}, "Young's modulus": {"bar": "missed, with an error in a change of 21% (23% among films), against a bar of 11% and 64% for predicting no change", "least_change_taken_as_resolved": "26%"}, "refractive index": {"bar": "missed, with an error in a change of 4.1% among films, against a bar of 3.5% and 19% for predicting no change", "least_change_taken_as_resolved": "7%"}, "dielectric constant κ": {"bar": "missed, with an error in a change of 37% (45% among films), against a bar of 15% and 90% for predicting no change", "least_change_taken_as_resolved": "57%"}, "Tauc gap": {"bar": "missed, with an error in a change of 23%, against a bar of 9% and 39% for predicting no change", "least_change_taken_as_resolved": "26%"}, "mean bond length": {"bar": "missed, with an error in a change of 2.7% among films, against a bar of 2% and 22% for predicting no change", "least_change_taken_as_resolved": "4%"}, "mean coordination number": {"bar": "missed, with an error in a change of 13% (15% among films), against a bar of 10% and 69% for predicting no change", "least_change_taken_as_resolved": "17%"}}}, "atoms_in_the_cell": {"Al": 10, "O": 70, "Ta": 22}, "density_g_per_cm3": 6.419, "youngs_modulus_gpa": 76.339, "mean_coordination": 5.094, "mean_bond_length_angstrom": 1.915, "formation_energy_ev_per_atom": -3.055, "bulk_modulus_gpa": 58.849, "shear_modulus_gpa": 29.732, "failures": [], "structure_from_the_learned_potential": {"cubic_cell_side_angstrom": 11.172, "positions_angstrom": {"Al": [[5.085, 1.081, 2.278], [6.757, 1.166, 0.047], [0.531, 2.803, 0.778], [1.791, 3.015, 3.677], [0.249, 3.197, 6.08], [7.836, 0.348, 8.565], [1.888, 0.538, 1.666], [5.124, 7.548, 3.741], [0.598, 4.259, 9.333], [0.141, 7.277, 2.683]], "O": [[4.364, 8.481, 1.489], [4.508, 3.948, 9.835], [1.444, 11.072, 3.973], [7.096, 7.386, 7.971], [0.032, 10.623, 8.471], [2.744, 6.83, 6.098], [4.453, 4.688, 1.388], [0.256, 6.525, 4.235], [1.92, 4.741, 3.202], [1.919, 1.212, 8.534], [6.587, 3.554, 5.166], [5.927, 6.99, 5.277], [1.006, 8.157, 10.684], [9.955, 9.768, 0.294], [4.091, 7.09, 8.344], [8.269, 1.173, 1.057], [10.918, 1.41, 6.549], [2.46, 0.892, 0.026], [7.517, 4.694, 1.0], [9.835, 8.282, 9.04], [3.823, 6.39, 3.438], [5.697, 5.945, 10.466], [10.206, 8.684, 2.921], [6.435, 8.466, 10.658], [10.105, 7.501, 6.539], [2.578, 9.328, 5.577], [3.156, 6.625, 11.096], [3.514, 0.339, 2.598], [11.09, 0.913, 1.144], [6.953, 1.651, 7.729], [8.789, 6.544, 3.689], [3.398, 9.728, 10.557], [3.531, 2.792, 3.94], [7.768, 10.081, 7.466], [10.448, 6.632, 1.231], [8.185, 5.209, 9.762], [1.667, 4.391, 0.603], [10.79, 10.014, 5.895], [10.196, 3.743, 1.091], [4.094, 0.587, 5.457], [4.513, 2.555, 6.973], [8.101, 5.771, 6.108], [9.693, 0.227, 3.524], [1.377, 8.215, 7.825], [0.159, 3.38, 7.86], [5.769, 11.023, 1.15], [10.662, 5.401, 10.08], [7.93, 9.676, 1.909], [6.771, 2.777, 10.224], [8.544, 7.203, 11.14], [5.862, 1.386, 3.795], [1.693, 9.913, 1.583], [1.784, 4.004, 5.584], [0.383, 2.284, 4.454], [5.135, 9.105, 6.74], [10.243, 4.385, 5.636], [6.546, 7.762, 2.587], [7.862, 8.996, 4.939], [5.62, 2.303, 1.126], [6.083, 4.607, 7.826], [4.738, 9.269, 3.949], [0.369, 2.66, 10.168], [4.447, 4.691, 5.502], [3.2, 10.082, 8.161], [4.716, 1.268, 9.416], [7.11, 11.136, 10.052], [1.771, 7.224, 1.972], [1.628, 2.27, 2.101], [2.108, 5.07, 8.953], [9.351, 1.176, 8.916]], "Ta": [[9.525, 0.007, 1.594], [3.398, 10.511, 4.355], [6.367, 5.177, 6.062], [10.335, 8.103, 10.828], [5.91, 4.059, 0.287], [2.732, 5.478, 1.618], [2.849, 5.455, 4.946], [2.578, 8.637, 0.608], [6.89, 8.697, 6.625], [6.097, 9.148, 1.128], [8.379, 8.336, 3.298], [11.133, 1.457, 8.548], [3.222, 8.527, 7.197], [9.866, 6.121, 5.294], [3.15, 0.296, 9.576], [11.047, 0.384, 4.828], [4.928, 2.43, 5.069], [10.927, 8.997, 7.555], [5.647, 2.709, 8.453], [9.381, 5.185, 0.295], [7.219, 6.779, 9.767], [3.712, 5.718, 9.54]]}}, "structure_relaxed_by_dft": {"cubic_cell_side_angstrom": 11.158, "positions_angstrom": {"Al": [[5.084, 1.083, 2.283], [6.744, 1.154, 0.039], [0.535, 2.79, 0.78], [1.774, 3.014, 3.684], [0.243, 3.182, 6.081], [7.818, 0.339, 8.55], [1.882, 0.534, 1.667], [5.115, 7.548, 3.707], [0.597, 4.275, 9.328], [0.156, 7.283, 2.69]], "O": [[4.366, 8.438, 1.496], [4.514, 3.916, 9.846], [1.437, 11.063, 3.974], [7.065, 7.357, 7.937], [0.06, 10.611, 8.49], [2.759, 6.839, 6.084], [4.455, 4.666, 1.394], [0.289, 6.519, 4.242], [1.906, 4.73, 3.187], [1.931, 1.251, 8.511], [6.576, 3.558, 5.193], [5.895, 6.996, 5.256], [1.027, 8.141, 10.666], [9.976, 9.742, 0.284], [4.083, 7.104, 8.339], [8.251, 1.156, 1.054], [10.924, 1.414, 6.554], [2.432, 0.901, 0.022], [7.518, 4.699, 1.016], [9.797, 8.266, 9.025], [3.819, 6.372, 3.424], [5.698, 5.92, 10.458], [10.221, 8.697, 2.918], [6.415, 8.442, 10.611], [10.11, 7.476, 6.528], [2.559, 9.336, 5.574], [3.173, 6.609, 11.083], [3.507, 0.351, 2.593], [11.081, 0.912, 1.136], [6.942, 1.644, 7.713], [8.804, 6.528, 3.654], [3.419, 9.736, 10.558], [3.512, 2.775, 3.94], [7.777, 10.062, 7.453], [10.44, 6.629, 1.252], [8.194, 5.202, 9.759], [1.672, 4.367, 0.592], [10.755, 10.019, 5.908], [10.197, 3.742, 1.109], [4.09, 0.585, 5.475], [4.474, 2.556, 6.984], [8.08, 5.775, 6.064], [9.661, 0.215, 3.514], [1.37, 8.203, 7.822], [0.158, 3.401, 7.856], [5.754, 11.006, 1.158], [10.663, 5.436, 10.08], [7.927, 9.655, 1.88], [6.784, 2.766, 10.21], [8.533, 7.194, 11.144], [5.856, 1.391, 3.8], [1.701, 9.897, 1.602], [1.774, 3.994, 5.57], [0.358, 2.285, 4.445], [5.124, 9.109, 6.726], [10.218, 4.358, 5.61], [6.545, 7.754, 2.571], [7.861, 8.98, 4.921], [5.619, 2.288, 1.124], [6.04, 4.634, 7.843], [4.732, 9.263, 3.935], [0.349, 2.673, 10.157], [4.428, 4.676, 5.487], [3.186, 10.084, 8.161], [4.735, 1.267, 9.428], [7.103, 11.098, 10.042], [1.779, 7.212, 1.97], [1.617, 2.262, 2.112], [2.127, 5.056, 8.962], [9.334, 1.164, 8.901]], "Ta": [[9.514, 11.148, 1.582], [3.394, 10.511, 4.343], [6.334, 5.194, 6.063], [10.336, 8.065, 10.808], [5.913, 4.045, 0.285], [2.734, 5.464, 1.607], [2.824, 5.462, 4.924], [2.589, 8.628, 0.608], [6.88, 8.685, 6.602], [6.096, 9.134, 1.106], [8.381, 8.321, 3.277], [11.119, 1.464, 8.55], [3.213, 8.528, 7.184], [9.859, 6.102, 5.278], [3.148, 0.319, 9.56], [11.018, 0.388, 4.816], [4.911, 2.432, 5.08], [10.901, 8.992, 7.558], [5.639, 2.717, 8.444], [9.373, 5.183, 0.316], [7.216, 6.779, 9.748], [3.743, 5.709, 9.523]]}}, "run_times": ["melt and quench on the learned potential PET-MAD-S 1.6 (with VASP's single points, to correct its pressure), 6 runs (102 atoms): 3,590 to 8,979 s each on 4 vCPUs (AMD EPYC, Intel Xeon).", "r²SCAN+rVV10 relaxation in VASP, 6 runs (102 atoms): 355 to 2,613 s each on 16 vCPUs (AMD EPYC).", "r²SCAN response to a field in VASP, 4 runs (102 atoms): 1,293 to 3,980 s each on 16 vCPUs (AMD EPYC, Intel Xeon).", "r²SCAN response to a field in VASP (again, by damped steps, as the Born charges had missed their sum rule) (102 atoms): 3,971 s on 16 vCPUs (AMD EPYC).", "r²SCAN+rVV10 force constants in VASP, 4 runs (102 atoms): 529 to 843 s each on 16 vCPUs (AMD EPYC, Intel Xeon).", "r²SCAN+rVV10 elastic constants in VASP, 6 runs (102 atoms): 702 to 1,432 s each on 16 vCPUs (AMD EPYC, Intel Xeon).", "HSE06 levels in VASP, 4 runs (102 atoms): 190 to 333 s each on 16 vCPUs (AMD EPYC, Intel Xeon).", "r²SCAN optical spectrum in VASP, 4 runs (102 atoms): 507 to 961 s each on 16 vCPUs (AMD EPYC)."]}